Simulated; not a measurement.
{"formula": "Ge3TeSe2", "space_group": "P3m1", "property": "point defect", "of": {"defect": "Te on Ge's site", "site": ["Ge", "1b", "1/3", "2/3", 0.323]}, "method": {"name": "HSE06 supercell at one k-point, with the atoms held where r²SCAN+rVV10 left them after a search in PBEsol, and corrected for its size", "program": "VASP 6.6.1, with our DFT code for the band gap and the permittivities, our DFT code for the step to the valence-band top, and pydefect 0.10.1 for the correction", "known_error": "This sort of defect wasn't checked systematically, but donors' levels deeper than 0.1 eV were 0.3 eV from measured ones on average, and anion vacancies' 0.5 eV. Any check of this hybrid's levels against measurement, here or in the notes, used r²SCAN's step from the supercell's highest filled level to the valence-band top. None was repeated with the hybrid's own step, which is used here. That step is calculated in our DFT code, and is taken to be the same in VASP."}, "notes": ["Charges from +2 to 0 were calculated, in a supercell of 54 atoms whose images lie 12.0 Å apart. There, at one mean-value k-point, away from Γ, VASP relaxed 15 defect structures with PBEsol, and then, with r²SCAN+rVV10, the best at each charge that the defect held. A relaxation stops, often at its first step in the second functional, once it is predicted to gain under 4 meV more in the first or 8 meV in the second, and that gain is counted. One that runs out of steps may have up to 50 meV left. The size correction (after Kumagai and Oba) uses a static permittivity of 35 to 99 by axis. Of three sites it is on the one that is lowest at a charge of +2, by 0.08 and 0.13 eV in PBEsol. Its other charges were started only there, and on another site its levels may differ.", "Only the nearest neighbours are listed, so longer bonds may be left out.", "The remaining notes are on the crystal's structure and ground state.", "Without spin–orbit coupling, a narrow gap in r²SCAN+rVV10 of a compound of Sb, Te, Hg or Tl can be too wide as well as too narrow.", "With spin–orbit coupling a gap in r²SCAN+rVV10 is usually too narrow, so it needn't be nearer the real one than the gap without."], "caution": "Some of these results are doubtful; see the notes after them.", "structure": {"cell": {"a": 4.007, "c": 10.456}, "sites": [["Ge", "1a", 0, 0, 0], ["Ge", "1b", "1/3", "2/3", 0.323], ["Ge", "1c", "2/3", "1/3", 0.6801], ["Te", "1a", 0, 0, 0.4702], ["Se", "1b", "1/3", "2/3", 0.8038], ["Se", "1c", "2/3", "1/3", 0.1246]], "relaxed_in": "r²SCAN+rVV10", "starting_structure": "a calculated one from the Open Quantum Materials Database"}, "values": {"host_band_gap_eV": 0.69, "stable_charges": [2, 0], "further_charges_may_be_stable": true, "transition_levels": [{"charges": "+2/0", "above_valence_band_eV": 0.28, "below_conduction_band_eV": 0.42}]}, "ground_state": {"method": "r²SCAN+rVV10", "program": "our DFT code", "energy_above_hull_meV_per_atom": 55, "magnetic_order": "none"}, "notes_on_the_results": {"notes": ["VASP then ran HSE06 on three of the defect's structures and on the perfect cell, with the atoms held. Those are the states that were stable in r²SCAN or might become so, and the hybrid hasn't tested any other charge. The valence-band top is the perfect cell's highest level, moved by HSE06's own step from its k-point to the true top, and the gap of 0.7 eV is HSE06's by our DFT code. These values leave out spin–orbit coupling, which narrows the ground state's gap by 0.12 eV. The step from the perfect cell's highest filled level to the valence-band top is 0.16 eV, by two HSE06 runs in our DFT code on r²SCAN+rVV10's structures: the perfect supercell at its one k-point, and the crystal's own cell on a k-mesh. Having only one k-point shifts that level, usually downwards through the exact exchange, and counting the step from it cancels that error.", "As the Fermi level rises through the gap, the defect's charge goes from +2 to 0. (+2/0) lies 0.28 eV above the valence-band top and 0.42 eV below the conduction-band bottom. It takes more than one electron at once, but there the charge +1 lies 0.03 eV higher, so near that a negative U isn't shown. No negative state was found to be stable in the gap.", "Counting from the valence-band top, the study from r²SCAN+rVV10's energies, in the same gap, has (+2/0) at 0.27 eV.", "At a charge of +2, it has 3 Te at 2.84 to 2.93 Å and 3 Se at 3.19 to 3.32 Å, where Ge had 3 Te at 2.78 Å and 3 Se at 3.11 Å. At a charge of 0, it has 3 Te at 2.82 to 3.32 Å and 3 Se at 3.08 to 3.30 Å, where Ge had 3 Te at 2.78 Å and 3 Se at 3.11 Å.", "No run was made at a negative charge, since the search stops where PBEsol shows no level of the defect's own for more electrons, so such a state isn't ruled out. That near the valence-band top, and at so high a charge, (+2/0) may not lie in the gap at all, given the error of the correction for the cell's size. Not every starting structure settled in the search for a distortion that traps an electron at a charge of +2, so a lower state at a charge of +1 may have been missed."]}, "run_times": {"this_property": ["Our DFT code, r²SCAN single point, 2 runs (6 atoms): 5 s (72 k-points) and 8 s (243 k-points) on 4 vCPUs.", "Our DFT code, r²SCAN single point with band energies (6 atoms, 192 k-points, bands at 124 k-points): 11 s on 16 vCPUs (Intel Xeon).", "Our DFT code, r²SCAN single point with band energies, 2 runs (6 atoms, 192 k-points): 6 s (bands at 15 k-points) and 14 s (bands at 39 k-points) on 4 vCPUs.", "Our DFT code, HSE06 single point with band energies, 2 runs (6 atoms, 144 k-points): 58 s (bands at 1 k-point) and 1.9 min (bands at 5 k-points) on 16 vCPUs.", "Our DFT code, r²SCAN single point with band energies (6 atoms, 144 k-points, bands at 4 k-points): 9 s on 4 vCPUs (Intel Xeon Platinum 8488C).", "Our DFT code, r²SCAN DFPT Γ-point phonons, permittivity and Born charges with their ground state (6 atoms, 243 k-points, 1,125-point k-mesh for the density and further k-points of its own for the field's response): 12 min on 4 vCPUs (Intel Xeon Platinum 8488C).", "pydefect, finite-size charge corrections, 12 runs: 2 to 3 s each on 4 vCPUs, summing to 30 s.", "Our DFT code, HSE06 single point of the perfect supercell for the step to the valence-band top (54 atoms, 1 k-point): 59 s on 16 vCPUs (Intel Xeon).", "Our DFT code, HSE06 single point with band edges for the step to the valence-band top (6 atoms, 147 k-points): 78 s on 16 vCPUs (Intel Xeon).", "Its runs, timed or not, include those on the perfect crystal, and the semilocal search for the defect's structures."]}}